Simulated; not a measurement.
{"formula": "TlIO3", "space_group": "R3m", "property": "Seebeck coefficient against doping and temperature", "of": {"carriers": "holes"}, "method": {"name": "Boltzmann equation at a constant relaxation time, on r²SCAN's bands with spin–orbit coupling", "program": "The DFT code and BoltzTraP2 26.3.1", "known_error": "In our only tests with gaps over 1 eV in r²SCAN, on three oxides and TiCoSb, whose gaps reach 2.2 eV, it fell short of all 14 measured coefficients, typically by a third."}, "notes": ["BoltzTraP2 interpolated the bands from 156 k-points that symmetry leaves distinct, and misses further points near the edges by about 1 meV.", "Each mass is that of one parabolic band with as many holes and the same conductivity or Seebeck coefficient.", "The values without an axis are for grains of all orientations side by side.", "While one sign of carrier conducts, the coefficient depends on how the relaxation time changes with energy, and not on its length. The second set of values has scattering in proportion to the density of states, which in doped crystals missed measurements by more, nearly always falling short, and sometimes had the wrong sign.", "Doping only moves the Fermi level in the static crystal's bands, which is crude at 10²¹ per cm³. Phonon drag and polarons are left out, and whether the crystal can be so doped or so heated isn't calculated.", "The remaining notes are on the crystal's structure and ground state.", "The gap in r²SCAN is typically 20 to 30% too narrow, by our tests.", "With spin–orbit coupling a gap in r²SCAN is usually too narrow, so it needn't be nearer the real one than the gap without."], "values": {"net_doping_per_cm3": [1e+18, 1e+19, 1e+20, 1e+21], "seebeck_coefficient_microvolt_per_K": {"300 K": [556, 359, 170, 61], "600 K": [658, 460, 268, 130], "900 K": [736, 538, 344, 179]}, "seebeck_coefficient_with_scattering_by_density_of_states_microvolt_per_K": {"300 K": [523, 325, 132, 10], "600 K": [592, 394, 199, 35], "900 K": [646, 448, 252, 77]}, "seebeck_coefficient_by_axis_microvolt_per_K": {"a": {"300 K": [566, 368, 179, 66], "600 K": [670, 472, 279, 136], "900 K": [747, 549, 354, 185]}, "c": {"300 K": [542, 344, 155, 46], "600 K": [634, 436, 244, 110], "900 K": [711, 514, 320, 162]}}, "conductivity_over_relaxation_time_1e18_per_ohm_m_s": {"300 K": [0.017, 0.17, 1.7, 16], "600 K": [0.016, 0.16, 1.6, 14], "900 K": [0.014, 0.14, 1.4, 12]}, "conductivity_over_relaxation_time_by_axis_1e18_per_ohm_m_s": {"a": {"300 K": [0.015, 0.15, 1.6, 17], "600 K": [0.016, 0.16, 1.6, 16], "900 K": [0.015, 0.15, 1.5, 14]}, "c": {"300 K": [0.019, 0.19, 1.8, 13], "600 K": [0.016, 0.16, 1.5, 11], "900 K": [0.013, 0.12, 1.2, 9.6]}}, "fermi_level_below_the_valence_band_top_eV": {"300 K": [-0.11, -0.05, 0.03, 0.2], "600 K": [-0.27, -0.15, -0.02, 0.17], "900 K": [-0.46, -0.28, -0.1, 0.12]}, "conductivity_mass_in_electron_masses": {"300 K": [1.7, 1.7, 1.7, 1.8], "600 K": [1.7, 1.7, 1.8, 2.0], "900 K": [2.0, 2.0, 2.0, 2.3]}, "seebeck_mass_in_electron_masses": {"300 K": [1.6, 1.6, 1.6, 2.1], "600 K": [1.8, 1.8, 1.8, 2.5], "900 K": [2.2, 2.2, 2.2, 2.7]}, "highest_power_factor_over_relaxation_time_1e10_W_per_m_K2_s": {"300 K": 5.7, "600 K": 24, "900 K": 39}, "doping_at_that_power_factor_per_cm3": {"300 K": 1e+21, "600 K": 1e+21, "900 K": 1e+21}, "seebeck_coefficient_at_that_power_factor_microvolt_per_K": {"300 K": 61, "600 K": 130, "900 K": 179}, "with_a_coefficient_of_at_least_100_microvolt_per_K": {"highest_power_factor_over_relaxation_time_1e10_W_per_m_K2_s": {"300 K": 5.1}, "doping_at_that_power_factor_per_cm3": {"300 K": 2e+20}, "seebeck_coefficient_at_that_power_factor_microvolt_per_K": {"300 K": 120}}, "gap_of_these_bands_eV": 2.84}, "structure": {"cell": {"a": 6.311, "c": 8.069}, "sites": [["Tl", "3a", 0, 0, 0], ["I", "3a", 0, 0, 0.4894], ["O", "9b", 0.186, 0.814, 0.2609]], "relaxed_in": "r²SCAN", "starting_structure": "a calculated one from the Materials Project"}, "ground_state": {"method": "r²SCAN", "program": "dft", "energy_above_hull_meV_per_atom": 0, "magnetic_order": "none"}, "notes_on_the_results": {"notes": ["The bands have a gap of 2.84 eV, against a gap of 3.09 eV without spin–orbit coupling.", "Within 0.3 eV of their top, the valence bands have maxima at a point near k = (0.04, 0.89, 0.5) (one valley, in one spin–orbit branch) and at the zone-boundary point k = (0.5, 0, 0.5) (3 valleys, 0.27 eV lower). Here k is in the reciprocal axes of the conventional cell. Valleys with a barrier of under 15 meV between them count as one. Where the coupling parts the spins, a valley that is named for a point may lie beside it.", "The highest power factor is sought among the dopings of 10¹⁷ to 10²¹ per cm³ that give the coefficient the carriers' own sign, and leave the Fermi level within 0.5 eV of the gap. At 300, 600 and 900 K it is still rising at one of those limits. At 300 K its coefficient is under 100 μV/K in size, so the carriers' own conduction of heat would leave a poor thermoelectric."]}, "run_times": {"this_property": ["r²SCAN+SOC single point with band energies, 3 runs (5 atoms, 108 k-points): from 5 s (bands at 3 k-points) to 17 s (bands at 58 k-points) on 4 vCPUs (AMD EPYC), summing to 31 s.", "r²SCAN+SOC single point with band energies (5 atoms, 108 k-points, bands at 91 k-points): 10 s on 16 vCPUs (AMD EPYC).", "BoltzTraP2, band interpolation and Boltzmann transport (5 atoms, 14 bands, 156 irreducible k-points): 22 s on 4 vCPUs (Intel Xeon).", "BoltzTraP2, band interpolation and search for valleys (5 atoms, 14 bands, 156 irreducible k-points): 17 s on 4 vCPUs (Intel Xeon).", "Together these used 7.3 vCPU-minutes."]}}